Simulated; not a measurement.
{"film": "amorphous Ga–Zn oxide (Ga:Zn = 2:1)", "defect": "one added O", "series": "Added O atoms in amorphous Ga–Zn oxide (Ga:Zn = 2:1), from site to site", "method": "Plane-wave PAW DFT in our DFT code, at the one k-point (¼, ¼, ¼) and at the film's own fixed lattice. r²SCAN found the structures, with the middle of a smooth cutoff at 330 eV in the searches and then at 540 eV. HSE06, DD-PBE0 and HISS are single points at those structures, at 510 eV. DD-PBE0 has 1/ε∞ = 0.313 of exact exchange, by the film's calculated ε∞, and HISS is a double range-separated hybrid. An even number of electrons was relaxed without spin, and then tested for a lower magnetic state in r²SCAN, but in the hybrids only at a peroxide's saddles with a narrow gap. \"HSE06, relaxed\" is no single point, but has each structure converged again in HSE06. At each charge DFT relaxed starting structures about the site. Where a first round of those gave a form of the wanted sort, with an even number of electrons, a learned potential proposed more. The lowest form of that sort was taken, which needn't be the lowest in the cell. Where hops were searched, it then settled, step by step, into any lower minimum that it reaches with its charge kept, either over less than 0.2 eV or, if that minimum is no hop away, by a way no higher than its lowest hop. The film wasn't annealed about it. At −2 the added O is an oxide ion like the rest, and is taken to be the one that is left over when all O are matched to the perfect film's sites by the least movement. At 0 two O are bonded, as a peroxide. The first starts lay within about 3.5 Å of the chosen O, and were followed wherever they relaxed to. The charge −1, which has one hole within 4.2 Å of the added O, was searched from their forms. A single hole counts as trapped if two atoms have at least 0.45 of its spin in r²SCAN, by Hirshfeld's moments. r²SCAN tends to spread a hole, and to distort the film too little about it. It may find none where a hybrid would, and the hybrids' single points may bind one too weakly. That, or a missed form, would make the correlation energy U too low. So a hole was also relaxed in HSE06 directly, with the metals pushed back from one O near the defect, and the spin set there. It began from r²SCAN's lowest minimum, or from the form with no hole, and r²SCAN's starts may include its result. In \"HSE06, relaxed\", levels and comparisons between sites take the lower of the two forms, unless that hole went over 4.2 Å away. Where it's over 0.1 eV the lower, those comparisons leave out the other methods' values that involve this charge, as a film's means always do. They leave out those values in every method where HSE06's hole didn't stay at the defect, and r²SCAN's lies over 0.2 eV above one that spread or went elsewhere. A formation energy has the Fermi level at the same method's conduction edge, counts O from ½O₂ at rest, and has Kumagai and Oba's correction for a charge's images. A level (q/q′) is the Fermi level at which those charges' lowest forms tie. Unless they say otherwise, levels are counted from the same method's conduction edge in the perfect cell, with its atoms at rest, so a positive one is in the band. The valence edge is that cell's highest filled level, and a level under it means that the holes would rather be in the band. Two charges' forms may lie at different places, and what is calculated from both then includes the energy of that move. The edges are from a 2×2×2 mesh through Γ. Electrons that spread over more than a quarter of the atoms are the band's, and give no value. Atoms' charges and spins, lengths and harmonic wavenumbers are r²SCAN's, the last with all but the defect's own atoms held. A free energy adds the ideal gases, those atoms' modes and an O₂'s spin states, less the chosen O's three modes for each O of the film that those atoms include or replace, and no other change in the film's vibrations or edges. To see whether the glass itself had relaxed, each of r²SCAN's forms was undone and relaxed, which can miss a gain. A form one hop away wasn't, and may include one. It's the end of a hop that was recorded, and others may end lower. In, Ga and Zn count as bonded to O, F or N within 2.65, 2.35 and 2.5 Å, and to Cl within 0.35 more. Two anions are bonded within 2.1 Å, or 2.3 with Cl. A metal's count of O leaves out an added O₂. Its bond to O is broken or made if it passes that length by 0.15 Å on both sides. Coordinates are in Å from the middle of the defect's anions, or from the O that has most of a lone hole, as are a form's distances to the chosen site and to other forms. The film's change leaves out any atom that is added or taken out, with its bonds.", "film's_making": "The film is modelled by 8 cubic, periodic and stoichiometric cells of 168 atoms, with no surface and no hydrogen of their own. A learned potential cooled each from a melt, at 10 K/ps from 1,900 to 700 K, at no pressure. r²SCAN relaxed the cells to zero pressure, though a cube keeps a shear stress of about 1 GPa, and aged them: it put a vacancy (neutral, and +2) or a proton at each O, or a hydride beside each metal atom, relaxed, undid that and relaxed again, and kept any form that was over 0.04 eV lower with no O–O or metal–metal bond. A wider search can still find lower ones. A sputtered or ALD film isn't made so, and its structure may differ.", "known_errors": "At 30 sites of ten such defects in three compositions, r²SCAN's search was repeated with up to twice the starts and other random shakes. Of their 55 forms, 51 kept their energy within 0.05 eV. The other four differed by 0.3 to 0.5 eV (20 to 35% of r²SCAN's mean gap), two each way, so a search can miss a lower form. In cells four times as large, relaxed again in r²SCAN at the lower cutoff and with no new search, 55 formation energies moved by 0.13 eV, and 39 levels by 0.12 (root mean squares; both about 9% of that gap). Those of charged added O, of two holes and of two trapped electrons moved by up to 0.5. At the same structures, 16 r²SCAN levels differed in VASP by 0.04 eV, and 47 formation energies by 0.08 (root mean squares; 3 and 6% of that gap). From each method's conduction edge, 27 two-electron levels of added O, and of N, F or Cl in an O's place, lay on average 0.60 eV higher in r²SCAN than in the RPA with G₀W₀'s edge, and 0.42 higher in HSE06 (20 and 14% of G₀W₀'s gap). DD-PBE0's and HISS's differed from the RPA's by 2 and 4% of it (root mean squares).", "lab_check": "No energy or level of this defect in an amorphous film was compared with a measurement, so those and their trends with composition are unchecked. We found no sound measured energy of a peroxide of In, Ga or Zn. In crystals, the enthalpies of making Li₂O₂, SrO₂ and BaO₂ from their metals' oxides and O₂ were compared with measured ones, at 298 K and with r²SCAN's harmonic modes. HSE06's were too high by 0.29 eV for each added O (a root mean square; 49% of their size), which misses our bar of 0.2 eV, DD-PBE0's by 49%, HISS's by 41% and r²SCAN's by 27%. HSE06's changes between metals were off by 17% of the measured changes, within our bar of 50%. HSE06's gap of amorphous InGaZnO₄ is 21% under measured ones, and DD-PBE0's and HISS's are 8 to 9% over.", "cell": {"atoms": "Ga48 Zn24 O96", "side_Å": 12.9, "film's_density_g/cm³": 5.08}, "site": "cell 7, site 112, an O that was chosen at random, apart from its cell's others", "cell's_gap_eV": {"r²SCAN": 1.65, "HSE06": 2.89, "DD-PBE0": 4.23, "HISS": 3.79, "HSE06, relaxed": 2.83}, "calculated_static_permittivity_in_the_correction": 10.4, "charges": [{"charge": "0", "starting_structures": "48", "it_is": "a peroxide ion", "bonds": ["O–O at 1.462 Å"], "its_anions": [{"atom": "O", "its_metals_(and_how_many_O_each_has)": "Ga at 2.06 Å (5 O), Ga at 2.22 Å (5 O)", "Bader_charge_e": -0.72}, {"atom": "O", "its_metals_(and_how_many_O_each_has)": "Ga at 1.95 Å (5 O), Ga at 2.08 Å (5 O)", "Bader_charge_e": -0.72}], "from_the_chosen_site_Å": 2.86, "film's_change": {"furthest_move": "Ga by 1.23 Å", "move_over_0.5_Å": "1 Ga and 2 O", "bonds_broken": "2 Ga–O", "bonds_made": "2 Ga–O and 1 Zn–O"}, "atoms_within_3.5_Å_xyz": "O -0.07 -0.72 -0.09; O 0.07 0.72 0.09; Ga -1.11 1.52 1.43; Ga 1.94 1.19 0.88; Ga -0.98 -1.22 -1.88; Ga -1.62 -1.83 1.05; O -1.83 -0.15 1.95; Ga 2.13 -1.04 -1.48; O 2.68 0.51 -0.70; O 2.10 -0.30 1.94; O -2.25 0.08 -1.85; O 0.72 -1.22 -2.62; Zn 1.59 -2.08 1.46; O 0.59 2.23 2.11; O -1.82 -2.46 -0.72; O -0.23 -2.84 1.63; O -1.40 2.95 0.33; O 2.32 -2.53 -0.41", "its_own_atoms'_wavenumbers_cm⁻¹": [929, 497, 415, 360, 284, 265], "formation_energy_eV": {"r²SCAN": 1.02, "HSE06": 1.28, "DD-PBE0": 1.31, "HISS": 1.38, "HSE06, relaxed": 1.3}, "to_add_for_a_free_energy_eV": {"against": "0.2 bar of O₂"}}, {"charge": "−1", "starting_structures": "9, of which 7 spread the hole over many atoms", "its_anions": [{"atom": "O", "its_metals_(and_how_many_O_each_has)": "Ga at 1.94 Å (5 O), Zn at 2.03 Å (5 O), Ga at 2.06 Å (5 O), Zn at 2.12 Å (5 O)", "Bader_charge_e": -1.17, "spin": 0.27}], "atoms_with_at_least_0.1_of_the_hole's_spin": [{"atom": "O", "its_metals_(and_how_many_O_each_has)": "Ga at 1.87 Å (5 O), Zn at 2.02 Å (5 O), Zn at 2.18 Å (5 O)", "Bader_charge_e": -0.97, "spin": 0.54, "is_the_defect's_own_atom": false}, {"atom": "O", "its_metals_(and_how_many_O_each_has)": "Ga at 1.94 Å (5 O), Zn at 2.03 Å (5 O), Ga at 2.06 Å (5 O), Zn at 2.12 Å (5 O)", "Bader_charge_e": -1.17, "spin": 0.27, "from_the_first_Å": 2.33, "is_the_defect's_own_atom": true}], "from_the_chosen_site_Å": 4.18, "film's_change": {"furthest_move": "O by 0.67 Å", "move_over_0.5_Å": "1 O"}, "atoms_within_3.5_Å_xyz": "O 0.00 0.00 0.00; Ga -0.73 0.04 -1.79; Zn 0.77 1.88 -0.04; Ga -1.71 -0.75 0.86; Zn 1.15 -1.37 1.13; O -1.14 1.72 -1.08; O -2.11 -1.02 -1.03; O 1.34 0.16 2.22; O -0.67 -2.07 1.56; O 1.10 0.05 -2.50; O -1.99 0.96 1.73; Ga 2.50 -0.30 -1.34; O 2.67 1.18 -0.29; O 2.21 -1.89 -0.43; Zn -0.06 1.22 2.79; O 0.35 2.83 1.73; Zn -2.60 2.29 0.20", "formation_energy_eV": {"r²SCAN": -0.2, "HSE06": 0.03, "DD-PBE0": -0.5, "HISS": -0.26, "HSE06, relaxed": -0.01}, "of_which_the_images'_correction_in_r²SCAN_eV": 0.15, "the_hole_as_it_relaxed_in_HSE06_directly,_with_that_method's_lengths_and_spins": {"its_anions": [{"atom": "O", "its_metals_(and_how_many_O_each_has)": "Ga at 1.89 Å (5 O), Zn at 1.96 Å (4 O), Ga at 2.05 Å (5 O), Zn at 2.23 Å (5 O)", "spin": 0.1}], "atoms_with_at_least_0.1_of_the_hole's_spin": [{"atom": "O", "its_metals_(and_how_many_O_each_has)": "Ga at 1.88 Å (5 O), Zn at 2.04 Å (5 O)", "spin": 0.72, "is_the_defect's_own_atom": false}, {"atom": "O", "its_metals_(and_how_many_O_each_has)": "Ga at 1.81 Å (4 O), Zn at 1.96 Å (4 O), Zn at 1.98 Å (5 O)", "spin": 0.14, "from_the_first_Å": 2.34, "is_the_defect's_own_atom": false}, {"atom": "O", "its_metals_(and_how_many_O_each_has)": "Ga at 1.89 Å (5 O), Zn at 1.96 Å (4 O), Ga at 2.05 Å (5 O), Zn at 2.23 Å (5 O)", "spin": 0.1, "from_the_first_Å": 2.48, "is_the_defect's_own_atom": true}], "from_the_chosen_site_Å": 4.34, "from_the_other_charges'_forms_Å": {"0": 6.7, "−2": 0.1}, "film's_change": {"furthest_move": "O by 1.05 Å", "move_over_0.5_Å": "1 O", "bonds_broken": "1 Zn–O"}, "formation_energy_eV": {"HSE06, relaxed": -0.01}}}, {"charge": "−2", "starting_structures": "48", "it_is": "an oxide ion", "its_anions": [{"atom": "O", "its_metals_(and_how_many_O_each_has)": "Ga at 1.88 Å (5 O), Zn at 1.95 Å (4 O), Ga at 2.07 Å (5 O), Zn at 2.17 Å (5 O)", "Bader_charge_e": -1.32}], "from_the_chosen_site_Å": 4.29, "film's_change": {"furthest_move": "O by 1.51 Å", "move_over_0.5_Å": "2 O", "bonds_broken": "2 Zn–O", "bonds_made": "1 Ga–O and 1 Zn–O"}, "atoms_within_3.5_Å_xyz": "O 0.00 0.00 0.00; Ga -0.68 -0.02 -1.75; Zn 0.99 1.66 0.21; Ga -1.67 -0.84 0.89; Zn 1.17 -1.44 1.13; O -2.02 -1.17 -0.97; O 1.40 0.16 2.18; O -1.96 0.89 1.70; O 1.18 -0.03 -2.49; O -0.64 -2.11 1.66; O -1.60 1.57 -1.78; Ga 2.55 -0.46 -1.34; O 2.79 0.99 -0.26; O 2.21 -2.04 -0.42; Zn 0.00 1.12 2.94; Zn -2.43 2.02 -0.05; O 0.40 2.72 1.84", "its_own_atoms'_wavenumbers_cm⁻¹": [614, 495, 328], "formation_energy_eV": {"r²SCAN": -1.29, "HSE06": -1.54, "DD-PBE0": -2.67, "HISS": -2.36, "HSE06, relaxed": -1.55}, "of_which_the_images'_correction_in_r²SCAN_eV": 0.5, "to_add_for_a_free_energy_eV": {"against": "0.2 bar of O₂", "100 °C": 0.4}}], "between_the_charges'_forms_in_r²SCAN_Å": {"0 and −1": 6.6, "0 and −2": 6.7, "−1 and −2": 0.1}, "levels_from_the_conduction_edge_eV": {"(0/−2)": {"r²SCAN": -1.16, "HSE06": -1.41, "DD-PBE0": -1.99, "HISS": -1.87, "HSE06, relaxed": -1.43}, "(0/−1)": {"r²SCAN": -1.22, "HSE06": -1.24, "DD-PBE0": -1.81, "HISS": -1.64, "HSE06, relaxed": -1.32}, "(−1/−2)": {"r²SCAN": -1.1, "HSE06": -1.57, "DD-PBE0": -2.17, "HISS": -2.1, "HSE06, relaxed": -1.54}}, "those_levels_over_the_valence_edge_eV": {"(0/−2)": {"r²SCAN": 0.5, "HSE06": 1.49, "DD-PBE0": 2.24, "HISS": 1.92, "HSE06, relaxed": 1.4}, "(0/−1)": {"r²SCAN": 0.44, "HSE06": 1.65, "DD-PBE0": 2.43, "HISS": 2.15, "HSE06, relaxed": 1.51}, "(−1/−2)": {"r²SCAN": 0.56, "HSE06": 1.32, "DD-PBE0": 2.06, "HISS": 1.7, "HSE06, relaxed": 1.29}}, "correlation_energy_U,_the_second_electron's_level_less_the_first's_eV": {"r²SCAN": 0.12, "HSE06": -0.33, "DD-PBE0": -0.36, "HISS": -0.45, "HSE06, relaxed": -0.22}, "stablest_of_these_charges_at_the_conduction_edge,_before_any_hop": {"r²SCAN": "−2", "HSE06": "−2", "DD-PBE0": "−2", "HISS": "−2", "HSE06, relaxed": "−2"}, "those_methods_agree_on_it": true, "note_on_the_runs": "A run of rough relaxations has up to four, with the time of all and the steps of the longest.", "run_times": ["rough r²SCAN relaxations of a search, in our DFT code, 41 runs (168 to 169 atoms): 72 to 1,307 s each on 4 vCPUs (AMD EPYC, AMD EPYC 9755, Intel Xeon).", "relaxations with a learned potential, and not DFT, 2 runs (169 atoms): 6 to 7 s each on one shared H100.", "r²SCAN relaxation and single point, in our DFT code, 7 runs (168 to 169 atoms): 155 to 640 s each on 8 vCPUs (AMD EPYC, Intel Xeon).", "single points in HSE06, DD-PBE0, HISS, with the search for lower states, in our DFT code, 4 runs (169 atoms): 36 to 109 s each on one H100.", "HSE06 relaxation and single point, in our DFT code, 5 runs (169 atoms): 21 to 61 s each on one H100.", "r²SCAN force constants by finite differences, in our DFT code, 3 runs (168 to 169 atoms): 315 to 473 s each on 8 vCPUs (AMD EPYC, Intel Xeon).", "the molecule O₂ in each method, in our DFT code (2 atoms): 43 s on one H200.", "rough r²SCAN relaxations of a search, in our DFT code (168 atoms): 8 s on one H200.", "r²SCAN relaxation and single point, in our DFT code (168 atoms): 11 s on one H200.", "single points in HSE06, DD-PBE0, HISS, with the search for lower states, in our DFT code (168 atoms): 35 s on one H200.", "HSE06 relaxation and single point, in our DFT code (168 atoms): 19 s on one H200.", "single points in r²SCAN, HSE06, DD-PBE0, HISS, with the search for lower states, in our DFT code (168 atoms): 110 s on one H200.", "single points in HSE06, with the search for lower states, in our DFT code (168 atoms): 32 s on one H200."]}